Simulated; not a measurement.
{"series": "Guests making the same hops into vacancies of amorphous Ta₇₅Si₂₅: hop 1, between sites of Ta", "what_changes": "the guest", "about": "These values are gathered from the members' own records, and the series may have further members that aren't given here. A pair of members is compared in the methods that have both. The methods disagree on it if two put it in opposite orders, each by more than any stated margin, and it's otherwise too close to tell if one is within that margin. Signs are counted likewise. A percentage is null where the mean size is within the margin. Agreement between methods doesn't show that they're right.", "quantities": [{"quantity": "the energy of putting the guest on that site, against both elements, in eV", "methods_and_checks": ["Plane-wave PAW DFT, on paths that a learned potential proposed, in cells of 100 to 120 atoms that learned potentials quenched. The other methods are single points on them, and PBEsol's and RPBE's are scaled to their own volumes. This sort of host hasn't been checked. In metallic glasses, changes between guests in the main method's mean activation over the host's own atom missed those in measured activation energies of diffusion by 105% of their size. Sites differ, and one guest's barriers in one host scatter by a median 60% of their mean."], "members": [{"member": "Li", "r²SCAN": 0.74, "PBEsol": 0.69, "RPBE": 0.68}, {"member": "Be", "r²SCAN": 0.01, "PBEsol": 0.0, "RPBE": 0.04}, {"member": "B", "r²SCAN": 0.7, "RPBE": 0.68}, {"member": "Na", "r²SCAN": 2.88, "PBEsol": 2.89, "RPBE": 2.91}, {"member": "Mg", "r²SCAN": 0.68, "PBEsol": 0.7, "RPBE": 0.7}, {"member": "Al", "r²SCAN": -0.76, "PBEsol": -0.67, "RPBE": -0.62}, {"member": "Si", "r²SCAN": -0.81, "PBEsol": -1.01, "RPBE": -0.71}, {"member": "P", "r²SCAN": -0.84, "PBEsol": -1.08, "RPBE": -0.68}, {"member": "K", "r²SCAN": 5.88, "PBEsol": 5.54, "RPBE": 5.91}, {"member": "Ti", "r²SCAN": -0.38, "PBEsol": -0.41, "RPBE": -0.34}, {"member": "Cr"}, {"member": "Mn"}, {"member": "Fe"}, {"member": "Co"}, {"member": "Ni"}, {"member": "Cu", "r²SCAN": 0.06, "PBEsol": 0.01, "RPBE": 0.1}, {"member": "Zn", "r²SCAN": -0.07, "PBEsol": -0.07, "RPBE": 0.06}, {"member": "Ga", "r²SCAN": -0.55, "PBEsol": -0.57, "RPBE": -0.37}, {"member": "Ge", "r²SCAN": -0.39, "PBEsol": -0.57, "RPBE": -0.28}, {"member": "Y", "r²SCAN": 2.01, "PBEsol": 1.71, "RPBE": 1.85}, {"member": "Zr", "r²SCAN": 0.59, "PBEsol": 0.46, "RPBE": 0.52}, {"member": "Nb", "r²SCAN": 0.09, "PBEsol": 0.06, "RPBE": 0.05}, {"member": "Mo", "r²SCAN": -0.2, "PBEsol": -0.24, "RPBE": -0.22}, {"member": "Ru", "r²SCAN": -1.07, "PBEsol": -1.05, "RPBE": -1.0}, {"member": "Rh", "r²SCAN": -1.35, "PBEsol": -1.37, "RPBE": -1.27}, {"member": "Pd", "r²SCAN": -0.71, "PBEsol": -0.87, "RPBE": -0.68}, {"member": "Ag", "r²SCAN": 0.87, "PBEsol": 0.64, "RPBE": 0.86}, {"member": "In", "r²SCAN": 0.51, "PBEsol": 0.51, "RPBE": 0.77}, {"member": "Sn", "r²SCAN": 0.25, "PBEsol": 0.21, "RPBE": 0.42}, {"member": "Sb", "r²SCAN": 0.4, "PBEsol": 0.25, "RPBE": 0.52}, {"member": "La", "r²SCAN": 3.16, "PBEsol": 2.66, "RPBE": 2.97}, {"member": "Hf", "r²SCAN": 0.35, "PBEsol": 0.28, "RPBE": 0.35}, {"member": "W", "r²SCAN": -0.05, "PBEsol": -0.08, "RPBE": -0.06}, {"member": "Re", "r²SCAN": -0.77, "PBEsol": -0.71, "RPBE": -0.68}, {"member": "Ir", "r²SCAN": -1.69, "PBEsol": -1.62, "RPBE": -1.55}, {"member": "Pt", "r²SCAN": -1.58, "PBEsol": -1.58, "RPBE": -1.44}, {"member": "Au", "r²SCAN": -0.13, "PBEsol": -0.27, "RPBE": -0.06}, {"member": "Bi", "r²SCAN": 1.77, "PBEsol": 1.53, "RPBE": 1.83}]}, {"quantity": "the guest's binding to the vacancy, positive where they attract, in eV", "methods_and_checks": ["Plane-wave PAW DFT, on paths that a learned potential proposed, in cells of 100 to 120 atoms that learned potentials quenched. The other methods are single points on them, and PBEsol's and RPBE's are scaled to their own volumes. This sort of host hasn't been checked. In metallic glasses, changes between guests in the main method's mean activation over the host's own atom missed those in measured activation energies of diffusion by 105% of their size. Sites differ, and one guest's barriers in one host scatter by a median 60% of their mean."], "members": [{"member": "Li", "r²SCAN": 0.29, "PBEsol": 0.24, "RPBE": 0.29}, {"member": "Be", "r²SCAN": -0.13, "PBEsol": -0.19, "RPBE": -0.1}, {"member": "B", "note": "Its record lists a doubt.", "r²SCAN": -0.21, "PBEsol": -0.34, "RPBE": -0.23}, {"member": "Na", "note": "The guest's places with and without the vacancy are 1.9 Å apart, so the difference between two sites would count as binding."}, {"member": "Mg", "note": "Its record lists a doubt.", "r²SCAN": 0.48, "PBEsol": 0.51, "RPBE": 0.51}, {"member": "Al", "r²SCAN": -0.03, "PBEsol": -0.02, "RPBE": 0.05}, {"member": "Si", "r²SCAN": -0.12, "PBEsol": -0.17, "RPBE": -0.07}, {"member": "P", "r²SCAN": 0.18, "PBEsol": 0.06, "RPBE": 0.17}, {"member": "K", "note": "The guest's places with and without the vacancy are 1.2 Å apart, so the difference between two sites might count as binding."}, {"member": "Ti", "r²SCAN": 0.09, "PBEsol": 0.06, "RPBE": 0.12}, {"member": "Cr"}, {"member": "Mn"}, {"member": "Fe"}, {"member": "Co"}, {"member": "Ni"}, {"member": "Cu", "r²SCAN": -0.02, "PBEsol": -0.08, "RPBE": 0.03}, {"member": "Zn", "note": "Its record lists a doubt.", "r²SCAN": 0.09, "PBEsol": 0.06, "RPBE": 0.17}, {"member": "Ga", "note": "Its record lists a doubt.", "r²SCAN": 0.06, "PBEsol": 0.04, "RPBE": 0.14}, {"member": "Ge", "r²SCAN": 0.08, "PBEsol": 0.04, "RPBE": 0.13}, {"member": "Y", "note": "The guest's places with and without the vacancy are 1.6 Å apart, so the difference between two sites might count as binding."}, {"member": "Zr", "note": "The pair falls from its start with hardly any barrier, so that is no resting place."}, {"member": "Nb", "note": "The pair falls from its start with hardly any barrier, so that is no resting place."}, {"member": "Mo", "r²SCAN": -0.27, "PBEsol": -0.31, "RPBE": -0.24}, {"member": "Ru", "r²SCAN": -0.28, "PBEsol": -0.34, "RPBE": -0.24}, {"member": "Rh", "r²SCAN": -0.21, "PBEsol": -0.29, "RPBE": -0.18}, {"member": "Pd", "r²SCAN": -0.04, "PBEsol": -0.11, "RPBE": 0.01}, {"member": "Ag", "r²SCAN": 0.26, "PBEsol": 0.19, "RPBE": 0.31}, {"member": "In", "r²SCAN": 0.51, "PBEsol": 0.49, "RPBE": 0.56}, {"member": "Sn", "note": "Its record lists a doubt.", "r²SCAN": 0.47, "PBEsol": 0.46, "RPBE": 0.51}, {"member": "Sb", "note": "Its record lists a doubt.", "r²SCAN": 0.51, "PBEsol": 0.5, "RPBE": 0.54}, {"member": "La", "note": "The guest's places with and without the vacancy are 1.1 Å apart, so the difference between two sites might count as binding."}, {"member": "Hf", "note": "The pair falls from its start with hardly any barrier, so that is no resting place."}, {"member": "W", "r²SCAN": -0.38, "PBEsol": -0.4, "RPBE": -0.33}, {"member": "Re", "r²SCAN": -0.37, "PBEsol": -0.42, "RPBE": -0.33}, {"member": "Ir", "r²SCAN": -0.24, "PBEsol": -0.32, "RPBE": -0.21}, {"member": "Pt", "r²SCAN": -0.11, "PBEsol": -0.2, "RPBE": -0.08}, {"member": "Au", "r²SCAN": 0.14, "PBEsol": 0.07, "RPBE": 0.19}, {"member": "Bi", "r²SCAN": 0.95, "PBEsol": 0.95, "RPBE": 0.97}]}, {"quantity": "the hop's barrier, in eV", "methods_and_checks": ["Plane-wave PAW DFT, on paths that a learned potential proposed, in cells of 100 to 120 atoms that learned potentials quenched. The other methods are single points on them, and PBEsol's and RPBE's are scaled to their own volumes. This sort of host hasn't been checked. In metallic glasses, changes between guests in the main method's mean activation over the host's own atom missed those in measured activation energies of diffusion by 105% of their size. Sites differ, and one guest's barriers in one host scatter by a median 60% of their mean."], "members": [{"member": "Li", "r²SCAN": 0.11, "PBEsol": 0.1, "RPBE": 0.13}, {"member": "Be", "r²SCAN": 1.05, "PBEsol": 0.92, "RPBE": 0.95}, {"member": "B", "note": "Its record lists a doubt.", "r²SCAN": 1.21, "PBEsol": 1.13, "RPBE": 1.11}, {"member": "Na", "note": "From both sites the guest relaxed to within 1 Å of one place, so it makes no hop between them."}, {"member": "Mg", "note": "Its record lists a doubt.", "r²SCAN": 0.15, "PBEsol": 0.1, "RPBE": 0.13}, {"member": "Al", "r²SCAN": 0.78, "PBEsol": 0.61, "RPBE": 0.69}, {"member": "Si", "r²SCAN": 1.07, "PBEsol": 0.91, "RPBE": 0.95}, {"member": "P", "r²SCAN": 1.12, "PBEsol": 1.0, "RPBE": 1.0}, {"member": "K", "note": "From both sites the guest relaxed to within 1 Å of one place, so it makes no hop between them."}, {"member": "Ti", "r²SCAN": 0.11, "PBEsol": 0.07, "RPBE": 0.1}, {"member": "Cr"}, {"member": "Mn"}, {"member": "Fe"}, {"member": "Co"}, {"member": "Ni"}, {"member": "Cu", "r²SCAN": 0.82, "PBEsol": 0.71, "RPBE": 0.68}, {"member": "Zn", "note": "Its record lists a doubt.", "r²SCAN": 0.67, "PBEsol": 0.56, "RPBE": 0.56}, {"member": "Ga", "note": "Its record lists a doubt.", "r²SCAN": 0.84, "PBEsol": 0.7, "RPBE": 0.73}, {"member": "Ge", "r²SCAN": 0.94, "PBEsol": 0.79, "RPBE": 0.82}, {"member": "Y", "note": "From both sites the guest relaxed to within 1 Å of one place, so it makes no hop between them."}, {"member": "Zr", "note": "The guest hardly rests at its start, as its path rises by under 0.05 eV, on the band or in the single points."}, {"member": "Nb", "note": "The guest hardly rests at its start, as its path rises by under 0.05 eV, on the band or in the single points."}, {"member": "Mo", "r²SCAN": 0.45, "PBEsol": 0.38, "RPBE": 0.46}, {"member": "Ru", "r²SCAN": 1.08, "PBEsol": 0.96, "RPBE": 1.02}, {"member": "Rh", "r²SCAN": 1.04, "PBEsol": 0.95, "RPBE": 0.94}, {"member": "Pd", "r²SCAN": 0.71, "PBEsol": 0.64, "RPBE": 0.62}, {"member": "Ag", "r²SCAN": 0.39, "PBEsol": 0.36, "RPBE": 0.34}, {"member": "In", "note": "From both sites the guest relaxed to within 1 Å of one place, so it makes no hop between them."}, {"member": "Sn", "note": "Its record lists a doubt.", "r²SCAN": 0.7, "PBEsol": 0.56, "RPBE": 0.62}, {"member": "Sb", "note": "Its record lists a doubt.", "r²SCAN": 0.74, "RPBE": 0.64}, {"member": "La", "note": "From both sites the guest relaxed to within 1 Å of one place, so it makes no hop between them."}, {"member": "Hf", "note": "The guest hardly rests at its start, as its path rises by under 0.05 eV, on the band or in the single points."}, {"member": "Ta", "r²SCAN": 0.08, "PBEsol": 0.02, "RPBE": 0.08}, {"member": "W", "r²SCAN": 0.62, "PBEsol": 0.51, "RPBE": 0.61}, {"member": "Re", "r²SCAN": 1.22, "PBEsol": 1.08, "RPBE": 1.15}, {"member": "Ir", "r²SCAN": 1.38, "PBEsol": 1.26, "RPBE": 1.27}, {"member": "Pt", "r²SCAN": 1.04, "PBEsol": 0.92, "RPBE": 0.92}, {"member": "Au", "r²SCAN": 0.65, "PBEsol": 0.57, "RPBE": 0.57}, {"member": "Bi", "note": "From both sites the guest relaxed to within 1 Å of one place, so it makes no hop between them."}]}, {"quantity": "the energy of forming the vacancy beside the guest and making the hop, over that for the host's own atom, in eV", "methods_and_checks": ["Plane-wave PAW DFT, on paths that a learned potential proposed, in cells of 100 to 120 atoms that learned potentials quenched. The other methods are single points on them, and PBEsol's and RPBE's are scaled to their own volumes. This sort of host hasn't been checked. In metallic glasses, changes between guests in the main method's mean activation over the host's own atom missed those in measured activation energies of diffusion by 105% of their size. Sites differ, and one guest's barriers in one host scatter by a median 60% of their mean."], "members": [{"member": "Li", "r²SCAN": -0.26, "PBEsol": -0.15, "RPBE": -0.25}, {"member": "Be", "r²SCAN": 1.1, "PBEsol": 1.08, "RPBE": 0.97}, {"member": "B", "note": "Its record lists a doubt.", "r²SCAN": 1.34, "PBEsol": 1.45, "RPBE": 1.27}, {"member": "Na", "note": "From both sites the guest relaxed to within 1 Å of one place, so it makes no hop between them."}, {"member": "Mg", "note": "Its record lists a doubt.", "r²SCAN": -0.41, "PBEsol": -0.43, "RPBE": -0.45}, {"member": "Al", "r²SCAN": 0.72, "PBEsol": 0.6, "RPBE": 0.56}, {"member": "Si", "r²SCAN": 1.11, "PBEsol": 1.06, "RPBE": 0.95}, {"member": "P", "r²SCAN": 0.86, "PBEsol": 0.91, "RPBE": 0.74}, {"member": "K", "note": "From both sites the guest relaxed to within 1 Å of one place, so it makes no hop between them."}, {"member": "Ti", "r²SCAN": -0.07, "PBEsol": -0.01, "RPBE": -0.09}, {"member": "Cr"}, {"member": "Mn"}, {"member": "Fe"}, {"member": "Co"}, {"member": "Ni"}, {"member": "Cu", "r²SCAN": 0.76, "PBEsol": 0.78, "RPBE": 0.57}, {"member": "Zn", "note": "Its record lists a doubt.", "r²SCAN": 0.5, "PBEsol": 0.48, "RPBE": 0.31}, {"member": "Ga", "note": "Its record lists a doubt.", "r²SCAN": 0.69, "PBEsol": 0.64, "RPBE": 0.51}, {"member": "Ge", "r²SCAN": 0.78, "PBEsol": 0.73, "RPBE": 0.61}, {"member": "Y", "note": "From both sites the guest relaxed to within 1 Å of one place, so it makes no hop between them."}, {"member": "Zr", "note": "The guest hardly rests at its start, as its path rises by under 0.05 eV, on the band or in the single points."}, {"member": "Nb", "note": "The guest hardly rests at its start, as its path rises by under 0.05 eV, on the band or in the single points."}, {"member": "Mo", "r²SCAN": 0.64, "PBEsol": 0.66, "RPBE": 0.62}, {"member": "Ru", "r²SCAN": 1.28, "PBEsol": 1.29, "RPBE": 1.18}, {"member": "Rh", "r²SCAN": 1.17, "PBEsol": 1.22, "RPBE": 1.04}, {"member": "Pd", "r²SCAN": 0.67, "PBEsol": 0.73, "RPBE": 0.54}, {"member": "Ag", "r²SCAN": 0.05, "PBEsol": 0.15, "RPBE": -0.05}, {"member": "In", "note": "From both sites the guest relaxed to within 1 Å of one place, so it makes no hop between them."}, {"member": "Sn", "note": "Its record lists a doubt.", "r²SCAN": 0.15, "PBEsol": 0.08, "RPBE": 0.03}, {"member": "Sb", "note": "Its record lists a doubt.", "r²SCAN": 0.14, "PBEsol": 0.06, "RPBE": 0.02}, {"member": "La", "note": "From both sites the guest relaxed to within 1 Å of one place, so it makes no hop between them."}, {"member": "Hf", "note": "The guest hardly rests at its start, as its path rises by under 0.05 eV, on the band or in the single points."}, {"member": "W", "r²SCAN": 0.92, "PBEsol": 0.88, "RPBE": 0.87}, {"member": "Re", "r²SCAN": 1.52, "PBEsol": 1.47, "RPBE": 1.41}, {"member": "Ir", "r²SCAN": 1.54, "PBEsol": 1.56, "RPBE": 1.4}, {"member": "Pt", "r²SCAN": 1.07, "PBEsol": 1.1, "RPBE": 0.92}, {"member": "Au", "r²SCAN": 0.43, "PBEsol": 0.48, "RPBE": 0.3}, {"member": "Bi", "note": "From both sites the guest relaxed to within 1 Å of one place, so it makes no hop between them."}]}]}